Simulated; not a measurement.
{"material": "amorphous SiO₂/largely crystalline HfO₂ with an oxide layer of 75% Sc and 25% Nb", "family": "dipole layers between amorphous silica and largely crystalline hafnia", "design": {"dopant": "Sc", "codopant": "Nb", "share": 25}, "added_cations_1e14_per_cm2": {"Nb": 1.81, "Sc": 5.44}, "method": "Learned potentials made this structure. NEP89 quenched the two films, and PET-MAD relaxed them, and then, with every mass set to 25 u, melted the middle of the stack at 5000 K, held it at 3200 K for 4.5 ps, cooled it to 1400 K in 9 ps and then to 100 K, and relaxed it. r²SCAN at 500 eV (PAW, Γ point, dipole correction) then relaxed it for up to 12 steps, towards 0.12 eV/Å. Atoms tagged 0 stayed where the potentials put them, and those tagged 2 moved as one body. The undoped stacks' and crystalline oxides' values were calculated beforehand in the DFT code, with the same PAW files. A threshold shift is the vacuum step of a blank, which is the same stack with a layer of HfO₂, less this stack's.", "check_against_measurements": "This method missed its check: for six elements, differences between mean shifts were 0.32 V off, where 0.25 was allowed and predicting no change gives 0.44. That supports a large change's direction, and not its size. The other quantities are unchecked. No measured shift was compared for Nb. Measured with Sc alone, in other stacks: −0.05 V for a whole film of its oxide, with fixed charge taken out (Adachi et al., ECS Transactions 11(4), 157, 2007).", "limits": "There is no silicon channel, gate metal or fixed charge, and the layer was put at the interface by hand. The potentials have no explicit long-range electrostatics. PET-MAD's energies favour large dipoles more than r²SCAN's do, so it probably exaggerates differences between layers. The slab's free faces can set its gap. The melt's height is fixed by an assumed volume for each oxide, which the added thickness mostly repeats.", "note": "This is one small glass. Its step scatters from glass to glass by 0.6 to 1.2 V, depending on the layer, so only the mean of many is a prediction. A state's shares are as the DFT code divides it among the atoms, and another division would give other shares.", "zero_of_the_shifts": "The blank only adds HfO₂ to HfO₂, which should shift nothing, yet its vacuum step lies 0.26 ± 0.05 V from that of the stack with no layer, for an unknown cause. So the zero of these shifts is unsure by about that much, and those from the blank were mostly more negative than the measured ones. This layer's mean shift is negative from the blank and positive from the stack with no layer, so the calculation doesn't show which way it moves a threshold.", "threshold_shift_of_all_cells_V": {"mean": -0.209, "standard_error": 0.058, "cells": 128, "mean_from_the_stack_with_no_layer": 0.055}, "r2SCAN": {"vacuum_step_hafnia_less_silica_eV": -2.394, "slab_gap_eV": 3.318, "highest_filled_state_shares": {"O": 0.96, "Si": 0.03, "Hf": 0.0, "Sc": 0.01, "Nb": 0.0}, "lowest_empty_state_shares": {"O": 0.3, "Si": 0.0, "Hf": 0.06, "Sc": 0.18, "Nb": 0.46}, "threshold_shift_V": 1.627, "largest_force_left_eV_per_angstrom": 0.098, "dopants": {"Nb": {"effective_coordination_number": 4.33, "oxygen_bond_angstrom": 1.901, "share_of_its_oxygens_on_Si": 0.1, "share_of_its_oxygens_on_Hf": 0.6}, "Sc": {"effective_coordination_number": 4.6, "oxygen_bond_angstrom": 2.035, "share_of_its_oxygens_on_Si": 0.35, "share_of_its_oxygens_on_Hf": 0.52}}, "Si_O_Si_bridges": 42, "oxygens_on_one_Si": 12, "O_O_bonds": 0}, "structure_from_the_learned_potentials": {"cell_angstrom": [10.5, 10.5, 29.0], "elements": "O Si Si O O Si Si O O Si O O O O O O Si Si O O O O O Si O O O O O Si O O Si Si Si O O O O O Si O Si O O Si O Si O O O O O O Si Si Si O Si O Si O O O O O Si Si Si O O O O O Hf O O O O O Hf O Hf O Hf O O O O Hf O O O O O Hf O Hf Hf O Hf O O Hf Hf O O O O Hf O O Hf O O Hf Hf O Hf Hf O Hf Hf O O O Hf O O O O Hf O Hf O O Hf Hf O O O O O O O O Sc O O Nb O O O Sc O Nb O Sc Sc O O O Sc O O Sc", "tags": "1000100101101101111100110000111110100111001011001001100111001011001001112222122121212212112222211222212112121122122112121111112121122112221111111111111111111111111111", "positions_angstrom": [[1.315, 2.624, 10.896], [0.858, 0.258, 6.517], [0.683, 7.931, 6.169], [0.767, 7.976, 7.799], [6.765, 2.315, 12.576], [5.648, 7.048, 6.424], [1.409, 3.101, 6.582], [8.33, 3.63, 17.78], [6.904, 7.275, 5.371], [3.564, 0.828, 12.519], [0.75, 8.314, 12.057], [8.52, 2.298, 8.044], [4.642, 1.209, 11.359], [6.751, 10.299, 11.925], [2.857, 6.079, 7.889], [3.463, 8.127, 12.028], [7.706, 4.098, 16.292], [6.26, 1.29, 11.472], [9.795, 6.353, 11.134], [2.18, 9.01, 9.855], [10.346, 3.455, 6.324], [1.143, 9.414, 5.635], [4.334, 10.447, 13.672], [9.914, 7.987, 11.136], [4.306, 6.373, 5.768], [8.108, 4.556, 6.823], [7.948, 8.412, 7.456], [8.141, 2.042, 5.571], [8.47, 8.505, 11.619], [7.89, 2.822, 9.469], [0.286, 1.932, 13.344], [0.436, 4.708, 9.415], [4.618, 7.019, 11.505], [8.178, 8.204, 5.835], [6.99, 8.925, 11.103], [1.36, 10.481, 8.04], [1.685, 6.778, 5.641], [2.342, 10.45, 11.956], [6.642, 9.232, 9.522], [1.593, 10.397, 14.743], [8.206, 0.493, 6.125], [6.148, 6.028, 7.572], [1.447, 2.805, 12.527], [6.993, 0.261, 7.22], [2.026, 6.444, 10.608], [2.179, 8.927, 11.457], [1.627, 2.932, 8.169], [8.802, 3.104, 6.648], [10.096, 8.948, 9.816], [5.395, 8.51, 7.153], [6.852, 3.969, 9.074], [8.899, 3.679, 10.469], [4.492, 6.638, 9.916], [9.749, 0.4, 6.639], [2.838, 5.842, 6.295], [1.614, 3.598, 9.622], [9.541, 5.161, 10.055], [6.283, 4.907, 16.576], [6.639, 9.308, 7.888], [1.596, 1.596, 5.949], [0.383, 0.929, 14.661], [2.412, 4.269, 6.009], [6.046, 7.748, 11.67], [7.078, 1.596, 10.102], [9.667, 7.594, 5.646], [8.064, 9.692, 5.13], [3.078, 5.915, 9.507], [0.899, 9.18, 8.89], [7.376, 5.182, 8.14], [8.534, 5.911, 9.007], [2.866, 2.176, 13.076], [3.066, 4.294, 9.784], [4.545, 6.613, 22.059], [4.215, 8.363, 23.87], [3.066, 10.113, 23.444], [7.024, 4.863, 23.823], [8.481, 4.806, 20.08], [9.468, 8.366, 23.867], [7.066, 10.116, 21.864], [0.687, 5.025, 16.437], [0.403, 1.363, 22.337], [0.724, 4.82, 20.256], [5.659, 4.862, 22.345], [8.465, 8.471, 19.691], [3.069, 3.113, 23.441], [1.772, 4.868, 23.82], [5.58, 3.102, 18.332], [7.072, 6.607, 21.862], [4.033, 8.753, 16.283], [7.352, 10.227, 19.648], [4.542, 3.113, 22.05], [4.541, 10.116, 22.059], [9.794, 6.617, 22.054], [1.77, 1.363, 23.81], [9.467, 4.868, 23.87], [1.973, 10.109, 19.827], [3.228, 8.311, 20.035], [8.322, 6.614, 23.447], [5.658, 1.365, 22.348], [9.465, 1.359, 23.865], [8.321, 3.114, 23.452], [8.656, 10.291, 17.85], [1.817, 3.117, 21.857], [2.039, 3.025, 19.763], [4.692, 4.979, 18.016], [7.073, 3.114, 21.865], [5.951, 1.362, 20.178], [9.793, 3.117, 22.061], [0.514, 3.179, 18.315], [9.89, 4.895, 18.637], [9.787, 10.113, 22.049], [7.026, 8.363, 23.815], [7.423, 6.841, 16.473], [1.817, 10.11, 21.856], [1.822, 6.613, 21.857], [7.16, 3.191, 19.695], [7.248, 6.658, 19.798], [4.212, 1.368, 23.869], [4.575, 8.442, 18.517], [3.069, 6.612, 23.445], [5.94, 6.856, 18.082], [4.549, 1.322, 18.503], [2.112, 6.566, 19.794], [7.792, 2.847, 15.354], [2.94, 2.519, 17.939], [0.664, 1.318, 20.15], [0.408, 4.867, 22.342], [0.479, 1.789, 16.068], [1.774, 8.365, 23.814], [8.422, 1.55, 19.654], [6.795, 0.416, 14.991], [8.321, 10.113, 23.446], [7.023, 1.368, 23.824], [10.001, 8.383, 18.256], [3.196, 4.759, 19.551], [4.214, 4.859, 23.864], [0.407, 8.367, 22.339], [5.655, 8.364, 22.345], [4.406, 0.899, 16.34], [5.924, 5.006, 20.053], [5.93, 8.343, 20.186], [9.066, 8.092, 16.43], [5.887, 10.108, 18.237], [0.7, 10.148, 18.141], [6.576, 8.498, 15.665], [8.522, 6.452, 18.187], [8.205, 9.802, 15.936], [4.234, 5.784, 12.44], [3.328, 6.787, 18.015], [1.996, 6.369, 16.327], [1.24, 8.109, 16.709], [0.68, 8.431, 20.165], [9.402, 0.246, 14.61], [2.28, 6.032, 12.602], [3.245, 1.353, 20.115], [5.115, 10.055, 15.322], [2.259, 6.64, 14.594], [9.99, 1.347, 18.355], [7.96, 1.657, 13.918], [8.468, 5.381, 15.634], [1.376, 4.332, 12.944], [3.294, 10.098, 18.281], [1.742, 3.299, 16.552], [0.58, 6.566, 18.478], [3.302, 4.776, 16.54], [2.197, 9.796, 16.501]]}, "structure_after_r2SCAN": {"cell_angstrom": [10.5, 10.5, 29.0], "elements": "O Si Si O O Si Si O O Si O O O O O O Si Si O O O O O Si O O O O O Si O O Si Si Si O O O O O Si O Si O O Si O Si O O O O O O Si Si Si O Si O Si O O O O O Si Si Si O O O O O Hf O O O O O Hf O Hf O Hf O O O O Hf O O O O O Hf O Hf Hf O Hf O O Hf Hf O O O O Hf O O Hf O O Hf Hf O Hf Hf O Hf Hf O O O Hf O O O O Hf O Hf O O Hf Hf O O O O O O O O Sc O O Nb O O O Sc O Nb O Sc Sc O O O Sc O O Sc", "tags": "1000100101101101111100110000111110100111001011001001100111001011001001112222122121212212112222211222212112121122122112121111112121122112221111111111111111111111111111", "positions_angstrom": [[1.247, 2.863, 10.91], [0.858, 0.258, 6.517], [0.683, 7.931, 6.169], [0.767, 7.976, 7.799], [6.638, 2.448, 12.527], [5.648, 7.048, 6.424], [1.409, 3.101, 6.582], [8.236, 4.279, 17.806], [6.904, 7.275, 5.371], [3.508, 1.023, 12.453], [0.777, 8.376, 12.045], [8.52, 2.298, 8.044], [4.608, 1.278, 11.287], [6.687, 10.357, 11.933], [2.857, 6.079, 7.889], [3.496, 8.301, 11.982], [7.612, 4.774, 16.327], [6.232, 1.346, 11.454], [9.806, 6.406, 11.117], [2.18, 9.07, 9.857], [10.346, 3.455, 6.324], [1.143, 9.414, 5.635], [4.266, 10.767, 13.701], [9.914, 8.039, 11.136], [4.306, 6.373, 5.768], [8.108, 4.556, 6.823], [7.948, 8.412, 7.456], [8.141, 2.042, 5.571], [8.483, 8.588, 11.626], [7.918, 2.845, 9.469], [0.22, 2.332, 13.327], [0.443, 4.825, 9.319], [4.619, 7.132, 11.503], [8.178, 8.204, 5.835], [6.99, 8.992, 11.112], [1.36, 10.481, 8.04], [1.685, 6.778, 5.641], [2.288, 10.59, 11.96], [6.646, 9.265, 9.526], [1.426, 10.874, 14.807], [8.206, 0.493, 6.125], [6.148, 6.028, 7.572], [1.442, 3.098, 12.513], [6.993, 0.261, 7.22], [2.057, 6.509, 10.61], [2.182, 9.068, 11.449], [1.627, 2.932, 8.169], [8.802, 3.104, 6.648], [10.096, 8.98, 9.813], [5.395, 8.51, 7.153], [6.852, 3.969, 9.074], [8.938, 3.736, 10.436], [4.505, 6.704, 9.927], [9.749, 0.4, 6.639], [2.838, 5.842, 6.295], [1.608, 3.707, 9.567], [9.554, 5.226, 10.014], [6.207, 5.588, 16.669], [6.639, 9.308, 7.888], [1.596, 1.596, 5.949], [0.285, 1.477, 14.722], [2.412, 4.269, 6.009], [6.07, 7.8, 11.686], [7.135, 1.621, 10.135], [9.667, 7.594, 5.646], [8.064, 9.692, 5.13], [3.103, 5.971, 9.504], [0.899, 9.18, 8.89], [7.376, 5.182, 8.14], [8.509, 5.951, 9.001], [2.845, 2.396, 12.97], [3.079, 4.35, 9.758], [4.452, 7.312, 22.119], [4.122, 9.061, 23.93], [2.973, 10.812, 23.504], [6.93, 5.562, 23.884], [8.376, 5.468, 20.135], [9.375, 9.065, 23.927], [6.973, 10.815, 21.924], [0.615, 5.726, 16.525], [0.309, 2.062, 22.397], [0.622, 5.487, 20.315], [5.566, 5.561, 22.405], [8.361, 9.144, 19.744], [2.976, 3.812, 23.501], [1.678, 5.567, 23.88], [5.467, 3.777, 18.392], [6.979, 7.306, 21.922], [3.95, 9.35, 16.412], [7.249, 10.914, 19.701], [4.449, 3.812, 22.111], [4.448, 10.815, 22.119], [9.7, 7.316, 22.114], [1.677, 2.062, 23.87], [9.374, 5.567, 23.93], [1.883, 10.794, 19.894], [3.115, 8.983, 20.102], [8.229, 7.312, 23.507], [5.564, 2.064, 22.409], [9.372, 2.058, 23.925], [8.227, 3.813, 23.512], [8.585, 10.977, 17.967], [1.724, 3.816, 21.918], [1.944, 3.71, 19.815], [4.616, 5.672, 18.085], [6.979, 3.813, 21.926], [5.851, 2.035, 20.228], [9.7, 3.816, 22.122], [0.418, 3.857, 18.352], [9.787, 5.572, 18.692], [9.694, 10.812, 22.109], [6.933, 9.062, 23.876], [7.348, 7.504, 16.533], [1.724, 10.809, 21.917], [1.728, 7.312, 21.917], [7.056, 3.868, 19.745], [7.153, 7.35, 19.851], [4.118, 2.067, 23.93], [4.474, 9.113, 18.58], [2.976, 7.311, 23.505], [5.86, 7.553, 18.141], [4.434, 1.999, 18.536], [2.016, 7.234, 19.849], [7.632, 3.577, 15.32], [2.823, 3.174, 17.992], [0.564, 2.006, 20.211], [0.315, 5.566, 22.403], [0.47, 2.413, 16.07], [1.68, 9.064, 23.874], [8.323, 2.249, 19.717], [6.648, 1.112, 15.158], [8.227, 10.811, 23.506], [6.93, 2.066, 23.885], [9.928, 9.078, 18.333], [3.097, 5.422, 19.621], [4.12, 5.558, 23.924], [0.313, 9.066, 22.399], [5.562, 9.063, 22.405], [4.17, 1.471, 16.352], [5.817, 5.702, 20.103], [5.836, 9.047, 20.248], [8.966, 8.789, 16.535], [5.815, 10.794, 18.256], [0.633, 10.834, 18.19], [6.476, 9.157, 15.731], [8.414, 7.105, 18.25], [8.058, 10.484, 16.083], [4.179, 5.964, 12.493], [3.253, 7.432, 18.11], [1.952, 7.032, 16.336], [1.223, 8.756, 16.805], [0.571, 9.151, 20.238], [9.251, 0.903, 14.762], [2.242, 6.317, 12.625], [3.16, 2.052, 20.178], [5.023, 10.634, 15.394], [2.184, 7.188, 14.588], [9.908, 2.032, 18.438], [7.836, 2.264, 13.987], [8.398, 6.057, 15.701], [1.42, 4.598, 13.025], [3.222, 10.769, 18.388], [1.643, 3.974, 16.597], [0.448, 7.259, 18.593], [3.225, 5.431, 16.608], [2.144, 10.486, 16.577]]}, "run_times": ["melt and quench of 2 cells with the learned potential PET-MAD, 64 runs (166 atoms): 2,977 to 4,756 s each on 4 vCPUs (AMD EPYC, Intel Xeon).", "r²SCAN relaxation, 128 runs (166 atoms): 106 to 1,069 s each on 16 vCPUs (AMD EPYC, Intel Xeon).", "HSE06 single point, 4 runs (166 atoms): 467 to 502 s each on 16 vCPUs (AMD EPYC)."]}